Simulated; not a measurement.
{"formula": "CsRbB2Cl8", "space_group": "P-3", "property": "effective masses", "method": {"name": "r²SCAN+rVV10 without spin–orbit coupling or phonons, as the bare bands' conductivity masses, averaged over each edge's carriers at 300 K", "program": "The DFT code and BoltzTraP2 26.3.1", "known_error": "We have no test on bands as narrow as its holes', whose masses depend strongly on the functional, and whose real carriers often hop as small polarons, while in our tests the electrons' masses of 12 semiconductors were 8% off HSE06's."}, "notes": ["A carrier's mass is the harmonic mean over directions.", "The distance to the next band is the least at one k-point, among the states within 0.1 eV of the edge.", "Spin–orbit coupling splits a degenerate valence top, and can make the holes' density-of-states mass lighter.", "The remaining notes are on the crystal's structure and ground state.", "The gap of a halide in r²SCAN+rVV10 is typically 25 to 35% too narrow, by our tests."], "values": {"electron_mass_mₑ": 0.47, "electron_masses_by_direction_mₑ": {"in the ab plane": 0.48, "along c": 0.44}, "electron_density_of_states_mass_mₑ": 0.46, "effective_density_of_conduction_states_at_300_K_per_cm3": 7.8e+18, "conduction_bottom_at": "Γ", "distance_to_the_next_conduction_band_eV": 0.41, "hole_mass_mₑ": 9.3, "hole_masses_by_direction_mₑ": {"in the ab plane": 6.8, "along c": 33}, "hole_density_of_states_mass_mₑ": 15, "effective_density_of_valence_states_at_300_K_per_cm3": 1.4e+21, "valence_top_at": "Γ", "distance_to_the_next_valence_band_eV": 0.0}, "structure": {"cell": {"a": 6.254, "c": 9.726}, "sites": [["Cs", "1a", 0, 0, 0], ["Rb", "1b", 0, 0, 0.5], ["B", "2d", "1/3", "2/3", 0.2247], ["Cl", "2d", "1/3", "2/3", 0.0342], ["Cl", "6g", 0.0265, 0.4214, 0.2876]], "relaxed_in": "r²SCAN+rVV10", "starting_structure": "a calculated one from the Alexandria database"}, "ground_state": {"method": "r²SCAN+rVV10", "program": "dft", "energy_above_hull_meV_per_atom": 19, "magnetic_order": "none"}, "notes_on_the_results": {"notes": ["Two bands meet at the valence top, to within 5 meV."]}, "run_times": {"this_property": ["r²SCAN+rVV10 single point with band energies, 5 runs (12 atoms, 36 k-points): from 7 s (bands at 94 k-points) to 27 s (bands at 233 k-points) on 16 vCPUs (Intel Xeon), summing to 77 s.", "r²SCAN+rVV10 single point with band energies (12 atoms, 36 k-points, bands at 1 k-point): 11 s on 4 vCPUs (Intel Xeon).", "BoltzTraP2, band interpolation and Boltzmann transport (12 atoms, 10 bands, 337 irreducible k-points): 6 s on 4 vCPUs (AMD EPYC).", "Together these used 22 vCPU-minutes."]}}